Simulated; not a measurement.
{"formula": "DyPtBi", "space_group": "F-43m", "property": "a calculation that gave no result", "of": {"calculation": "the study of a defect", "settings": {"put": "vacancy", "on": "Dy", "light": true}}, "method": {"name": "the study of a defect, for the crystal as relaxed in r²SCAN", "program": "our DFT code"}, "notes": ["The remaining notes are on the crystal's structure and ground state.", "Dy is calculated as trivalent, with its 4f electrons held in the core, so their moment and levels are left out. Its PAW file is pslibrary's, regenerated with an added f projector that was set by agreement with VASP.", "The ground state's values with spin–orbit coupling are our DFT code's without it, plus the changes that VASP finds in r²SCAN, since our DFT code can't add it with our PAW files that hold 4f electrons in the core."], "caution": "The crystal's structure or ground state is in some doubt; see the notes after the results.", "structure": {"cell": {"a": 6.686}, "sites": [["Dy", "4a", 0, 0, 0], ["Pt", "4c", 0.25, 0.25, 0.25], ["Bi", "4b", 0.5, 0.5, 0.5]], "relaxed_in": "r²SCAN", "starting_structure": "a calculated one from the Materials Project"}, "ground_state": {"method": "r²SCAN", "program": "our DFT code", "energy_above_hull_meV_per_atom": 0, "magnetic_order_without_4f_moments": "none"}, "notes_on_the_results": {"notes": ["The crystal has no gap in HSE06, so its defects have no levels.", "The remaining notes are on the crystal's structure and ground state.", "The ground state's bands, in r²SCAN, touch or overlap only slightly, and that functional can close a real gap."]}, "run_times": {"this_calculation": ["Our DFT code, r²SCAN single point, 2 runs (3 atoms): 3 s (5×5×5 k-mesh) and 7 s (14×14×14 k-mesh) on 4 vCPUs (Intel Xeon).", "Our DFT code, HSE06 single point (3 atoms, 6×6×6 k-mesh): 9 s on 16 vCPUs (Intel Xeon).", "Together these used 3.1 vCPU-minutes."]}}